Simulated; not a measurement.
{"formula": "Bi4Mn6O19", "space_group": "I23", "property": "band gap", "method": {"name": "HSE06, without phonons or spin–orbit coupling", "program": "The DFT code, with its own PAW data", "known_error": "In our tests on 44 magnetic insulators of 3d metals, HSE06 missed the measured gap, mostly an edge of absorption, by 0.7 eV on average, and was usually too wide."}, "notes": ["Spin–orbit coupling, which is left out, may narrow or close this gap.", "In our tests on 266 insulators with bismuth, it took 0.45 eV off the gap in the median, and up to 1.7.", "HSE06 can hold up moments and open a false gap in a compound that is really a metal, as many with one d electron or a mixed valence are.", "HSE06 with spin–orbit coupling isn't set up here for magnets.", "The remaining notes are on the crystal's structure and ground state.", "r²SCAN+U can choose the wrong magnetic order, or give one to a crystal that really has none."], "caution": "The crystal's structure or ground state is in some doubt; see the notes after the results.", "structure": {"cell": {"a": 8.655}, "sites": [["Bi", "8c", 0.1642, 0.1642, 0.1642], ["Mn", "12e", 0.1597, 0.5, 0], ["O", "2a", 0, 0, 0], ["O", "12d", 0.3513, 0, 0], ["O", "24f", 0.0317, 0.2862, 0.6732]], "relaxed_in": "r²SCAN+U (U = 1.7 eV on Mn)", "starting_structure": "a calculated one from the Alexandria database"}, "values": {"band_gap_eV": 0.14, "gap_type": null, "least_direct_gap_eV": null, "band_gap_with_spin_orbit_eV": null, "sizes_of_the_largest_moments_within_atomic_spheres_μB": {"Mn": 2.74, "O": 0.25}}, "ground_state": {"method": "r²SCAN+U", "program": "dft", "energy_above_hull_meV_per_atom": 72, "band_gap_eV": 0.0, "band_gap_with_spin_orbit_eV": 0.0, "magnetic_order": "ferromagnetic"}, "notes_on_the_results": {"notes": ["By itself the majority spin has a gap of 0.14 eV, and the minority spin one of 3.08.", "The band edges were sought over the whole zone, but the least direct gap wasn't.", "HSE06's state is the lowest that the DFT code found in a search among other orbitals, spin states and valences, in the ground state's cell and magnetic order.", "It lies 1.2 meV per atom below the state that HSE06 reaches without a search, which has no gap.", "So the result hangs on a very small difference in energy.", "Its electrons have less symmetry than the structure, which wasn't relaxed in that state.", "A distortion would probably widen the gap.", "The search can miss a lower state, and doesn't try orders of the charges or orbitals that need a larger cell.", "The gap is from a k-mesh of 64 points, and is 1% narrower on one of 216.", "The remaining notes are on the crystal's structure and ground state.", "The ground state's Fermi level lies about 0.2 eV below a gap of about 1.9 eV, with 2 holes between them for every 29 atoms.", "The crystal comes out as a metal with its U, which suits insulators: a U favours moments, and an order of charges or orbitals that would open a gap can be missed."]}, "run_times": {"this_property": ["HSE06 single point (29 atoms, 4×4×4 k-mesh, spin-polarised): 2.3 min on 16 vCPUs (Intel Xeon).", "HSE06 search for a lower state of the electrons (29 atoms, 4×4×4 k-mesh, spin-polarised): 18 min on 16 vCPUs (Intel Xeon).", "HSE06 single point with a search for the band edges (29 atoms, 4×4×4 k-mesh, spin-polarised): 3.8 min on 16 vCPUs (Intel Xeon).", "HSE06 single point with a search for the band edges, on a denser k-mesh (29 atoms, 6×6×6 k-mesh, spin-polarised): 15 min on 16 vCPUs (Intel Xeon).", "Together these used 10 vCPU-hours."]}}